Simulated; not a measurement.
{"series": "Si2*, on the clean faces of conductors", "what_changes": "the face", "about": "These values are gathered from the members' own records, and the series may have further members that aren't given here. A pair of members is compared in the methods that have both. The methods disagree on it if two put it in opposite orders, each by more than any stated margin, and it's otherwise too close to tell if one is within that margin. Signs are counted likewise. A percentage is null where the mean size is within the margin. Agreement between methods doesn't show that they're right.", "quantities": [{"quantity": "the energy of 2 SiH4(g) → Si2* + 4 H2(g), in eV", "methods_and_checks": ["Plane-wave PAW DFT. rev-vdW-DF2 made the structures and vibrations, from starts that learned potentials proposed, and r²SCAN+rVV10, optB88-vdW and RPBE are single points on those structures. optB88-vdW is close kin to rev-vdW-DF2, so their agreement shows little, and RPBE has no dispersion, so it binds large fragments too weakly. A star marks what is adsorbed. Each fragment is alone in its cell on a clean face, where a film that grows is crowded and rough. Energies are electronic, with no zero-point energy unless they say so. Against 9 binding energies of H, O and small molecules on Ru, Rh and Ir, derived from measurements, the mean absolute error was 0.33 eV (29% of the mean size) in rev-vdW-DF2, 0.49 (43%) in r²SCAN+rVV10, 0.33 (29%) in optB88-vdW and 0.29 (25%) in RPBE. In rev-vdW-DF2, all of them were too strong. RPBE's error is mostly that of NH₃ and two alkanes, which it binds too weakly or not at all. In rev-vdW-DF2, 7 differences between them of over 0.2 eV (0.61 on average) were 25% off, and 100% had the right sign. So rev-vdW-DF2 missed our pass mark (0.2 eV and 25%, with differences under 50% off and 85% right in sign). Trends between faces are barely tested. No measured case had a halogen, a precursor or a large ligand, or was on Mo or a compound. No measured case had B, Si, P, a bare cluster or a C–C scission, and the error in an energy of formation grows with each atom."], "members": [{"member": "Al₃Sc(111)", "rev-vdW-DF2": -0.15, "r²SCAN+rVV10": 0.05, "optB88-vdW": 0.0, "RPBE": 0.29}, {"member": "Al₃Ta(110)", "rev-vdW-DF2": 0.03, "r²SCAN+rVV10": 0.27, "optB88-vdW": 0.28, "RPBE": 0.4}, {"member": "Al₃Ti(110)", "rev-vdW-DF2": -0.35, "r²SCAN+rVV10": -0.17, "optB88-vdW": -0.11, "RPBE": 0.07}, {"member": "C54-TiSi₂(111)", "rev-vdW-DF2": -0.35, "r²SCAN+rVV10": -0.13, "optB88-vdW": -0.08, "RPBE": 0.15}, {"member": "CoAl(110)", "rev-vdW-DF2": -1.37, "r²SCAN+rVV10": -1.42, "optB88-vdW": -1.08, "RPBE": -0.83}, {"member": "CoSi(100)", "rev-vdW-DF2": -0.93, "r²SCAN+rVV10": -0.85, "optB88-vdW": -0.59, "RPBE": -0.44}, {"member": "CoSi₂(111)", "rev-vdW-DF2": -0.15, "r²SCAN+rVV10": -0.22, "optB88-vdW": 0.19, "RPBE": 0.17}, {"member": "CsCl-type RuSi(110)", "rev-vdW-DF2": -0.48, "r²SCAN+rVV10": -0.3, "optB88-vdW": -0.19, "RPBE": 0.16}, {"member": "Ir(211)", "note": "In DFT 2 of its 3 starts didn't stay whole, and the lowest of those became 2 Si*, so this minimum may be a high and short-lived one, whose energy is no guide to how strongly the face binds it.", "rev-vdW-DF2": -3.55, "r²SCAN+rVV10": -3.85, "optB88-vdW": -3.18, "RPBE": -2.79}, {"member": "IrAl(110)", "rev-vdW-DF2": -1.01, "r²SCAN+rVV10": -1.02, "optB88-vdW": -0.74, "RPBE": -0.52}, {"member": "IrSi(011)", "rev-vdW-DF2": -1.21, "r²SCAN+rVV10": -1.11, "optB88-vdW": -0.92, "RPBE": -0.65}, {"member": "MnP-type RhSi(011)", "rev-vdW-DF2": -0.69, "r²SCAN+rVV10": -0.42, "optB88-vdW": -0.46, "RPBE": -0.14}, {"member": "Mo(110)", "rev-vdW-DF2": -2.38, "r²SCAN+rVV10": -2.48, "optB88-vdW": -2.13, "RPBE": -1.87}, {"member": "Mo(321)", "note": "It has Si and Si 2.65 Å apart, well beyond a single bond, so they're neighbours with at most a weak bond, and parting them may be no more than a hop.", "rev-vdW-DF2": -3.45, "r²SCAN+rVV10": -3.65, "optB88-vdW": -3.08, "RPBE": -2.89}, {"member": "Mo₃Si(110)", "rev-vdW-DF2": -1.17, "r²SCAN+rVV10": -1.09, "optB88-vdW": -0.75, "RPBE": -0.64}, {"member": "NbSi₂(10-12)", "rev-vdW-DF2": -1.07, "r²SCAN+rVV10": -1.0, "optB88-vdW": -0.82, "RPBE": -0.55}, {"member": "NiAl(110)", "rev-vdW-DF2": -0.2, "r²SCAN+rVV10": -0.17, "optB88-vdW": 0.05, "RPBE": 0.25}, {"member": "NiSi(111)", "note": "It has Si and Si 2.88 Å apart, well beyond a single bond, so they're neighbours with at most a weak bond, and parting them may be no more than a hop.", "rev-vdW-DF2": -0.87, "r²SCAN+rVV10": -0.84, "optB88-vdW": -0.57, "RPBE": -0.44}, {"member": "NiSi₂(111)", "note": "It has Si and Si 2.92 Å apart, well beyond a single bond, so they're neighbours with at most a weak bond, and parting them may be no more than a hop. In DFT 1 of its 6 starts didn't stay whole, and the lowest of those became 2 Si*, so this minimum may be a high and short-lived one, whose energy is no guide to how strongly the face binds it.", "rev-vdW-DF2": 0.56, "r²SCAN+rVV10": 0.88, "optB88-vdW": 0.76, "RPBE": 0.89}, {"member": "PtSi(011)", "rev-vdW-DF2": -0.22, "r²SCAN+rVV10": -0.03, "optB88-vdW": 0.01, "RPBE": 0.36}, {"member": "Rh(111)", "note": "It has Si and Si 2.89 Å apart, well beyond a single bond, so they're neighbours with at most a weak bond, and parting them may be no more than a hop. In DFT 1 of its 3 starts didn't stay whole, and the lowest of those became 2 Si*, so this minimum may be a high and short-lived one, whose energy is no guide to how strongly the face binds it.", "rev-vdW-DF2": -2.88, "r²SCAN+rVV10": -2.96, "optB88-vdW": -2.64, "RPBE": -2.07}, {"member": "Rh(211)", "note": "It has Si and Si 2.91 Å apart, well beyond a single bond, so they're neighbours with at most a weak bond, and parting them may be no more than a hop.", "rev-vdW-DF2": -4.66, "r²SCAN+rVV10": -4.93, "optB88-vdW": -4.29, "RPBE": -3.88}, {"member": "RhAl(110)", "note": "It has Si and Si 2.59 Å apart, well beyond a single bond, so they're neighbours with at most a weak bond, and parting them may be no more than a hop.", "rev-vdW-DF2": -0.83, "r²SCAN+rVV10": -0.72, "optB88-vdW": -0.57, "RPBE": -0.28}, {"member": "Ru(0001)", "note": "It has Si and Si 2.67 Å apart, well beyond a single bond, so they're neighbours with at most a weak bond, and parting them may be no more than a hop.", "rev-vdW-DF2": -2.35, "r²SCAN+rVV10": -2.38, "optB88-vdW": -2.09, "RPBE": -1.62}, {"member": "Ru(10-15)", "note": "It has Si and Si 2.87 Å apart, well beyond a single bond, so they're neighbours with at most a weak bond, and parting them may be no more than a hop.", "rev-vdW-DF2": -4.37, "r²SCAN+rVV10": -4.58, "optB88-vdW": -3.98, "RPBE": -3.67}, {"member": "RuAl(100)", "rev-vdW-DF2": -0.05, "r²SCAN+rVV10": 0.15, "optB88-vdW": 0.18, "RPBE": 0.17}, {"member": "TaSi₂(10-12)", "note": "It moves an atom of the slab by 0.91 Å, so it doesn't simply lie on the face as that was cut.", "rev-vdW-DF2": -1.0, "r²SCAN+rVV10": -0.91, "optB88-vdW": -0.8, "RPBE": -0.45}, {"member": "tetragonal MoSi₂(112)", "note": "It moves distant atoms of the slab by up to 0.43 Å, so its energy may include a change of the face itself.", "rev-vdW-DF2": -0.43, "r²SCAN+rVV10": -0.23, "optB88-vdW": -0.22, "RPBE": 0.03}, {"member": "tetragonal WSi₂(112)", "note": "It moves distant atoms of the slab by up to 0.43 Å, so its energy may include a change of the face itself.", "rev-vdW-DF2": -0.51, "r²SCAN+rVV10": -0.36, "optB88-vdW": -0.29, "RPBE": -0.06}, {"member": "γ-TiAl(110)", "rev-vdW-DF2": -0.94, "r²SCAN+rVV10": -0.85, "optB88-vdW": -0.72, "RPBE": -0.49}, {"member": "δ-Ni₂Si(100)", "rev-vdW-DF2": -1.46, "r²SCAN+rVV10": -1.53, "optB88-vdW": -1.07, "RPBE": -0.98}, {"member": "θ-CuAl₂(001)", "note": "In DFT 2 of its 3 starts didn't stay whole, and the lowest of those became 2 Si*, so this minimum may be a high and short-lived one, whose energy is no guide to how strongly the face binds it.", "rev-vdW-DF2": -0.25, "r²SCAN+rVV10": -0.12, "optB88-vdW": -0.07, "RPBE": -0.04}], "agreement": {"margin": 0.05, "all methods but RPBE": {"on_each_member's_sign": {"agree": 26, "disagree": 1, "too_close_to_tell": 5}, "on_each_pair's_order": {"agree": 460, "disagree": 6, "too_close_to_tell": 30}}, "all methods": {"on_each_member's_sign": {"agree": 21, "disagree": 7, "too_close_to_tell": 4}, "on_each_pair's_order": {"agree": 443, "disagree": 18, "too_close_to_tell": 35}}, "r²SCAN+rVV10 against rev-vdW-DF2": {"on_each_member's_sign": {"agree": 28, "disagree": 0, "too_close_to_tell": 4}, "on_each_pair's_order": {"agree": 470, "disagree": 3, "too_close_to_tell": 23}, "mean_difference": 0.0553, "mean_absolute_difference_as_percent_of_the_mean_size": 11.4, "mean_absolute_difference_in_changes_between_members_as_percent_of_their_mean_size": 13.1}, "optB88-vdW against rev-vdW-DF2": {"on_each_member's_sign": {"agree": 26, "disagree": 1, "too_close_to_tell": 5}, "on_each_pair's_order": {"agree": 469, "disagree": 1, "too_close_to_tell": 26}, "mean_difference": 0.274, "mean_absolute_difference_as_percent_of_the_mean_size": 22.0, "mean_absolute_difference_in_changes_between_members_as_percent_of_their_mean_size": 5.6}, "RPBE against rev-vdW-DF2": {"on_each_member's_sign": {"agree": 21, "disagree": 7, "too_close_to_tell": 4}, "on_each_pair's_order": {"agree": 455, "disagree": 11, "too_close_to_tell": 30}, "mean_difference": 0.512, "mean_absolute_difference_as_percent_of_the_mean_size": 41.0, "mean_absolute_difference_in_changes_between_members_as_percent_of_their_mean_size": 11.7}}}]}